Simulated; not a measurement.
{"formula": "V5P3", "space_group": "P6_3/mcm", "property": "magnetic moments under pressure", "method": {"name": "r²SCAN, from cells of slightly less and more volume with the shape and atoms relaxed, at 0 K", "program": "dft", "known_error": "In our tests of r²SCAN on three strongly magnetic metals, the net moment's fall with pressure was within 12% of the measured one in two of them, but three times too small in YFe₂, and in 29 crystals whose d ln m/d ln V was 1 or more, another meta-GGA found no magnetic order in half, and typically differed by a factor of two in the rest."}, "caution": "Some of these results are doubtful; see the notes after them.", "values": {"log_moment_slope_with_log_volume": 22.4, "hydrostatic_bulk_modulus_GPa": 164}, "structure": {"cell": {"a": 6.923, "c": 4.787}, "sites": [["V", "4d", "1/3", "2/3", 0], ["V", "6g", 0.2552, 0, 0.25], ["P", "6g", 0.6139, 0, 0.25]], "relaxed_in": "r²SCAN", "starting_structure": "a calculated one from the Materials Project"}, "ground_state": {"method": "r²SCAN", "program": "dft", "energy_above_hull_meV_per_atom": 63, "magnetic_order": "ferrimagnetic", "kind_of_order_is_decided_in_this_method": false}, "notes_on_the_results": {"notes": ["With 0.5% less and more volume (steps of 0.005 in ln V), and the shape and atoms relaxed, in the same magnetic order, the pressure changes by +0.831 and −0.810 GPa, which is a bulk modulus of 164 GPa. Each 1% of volume changes a by 0.32% and c by 0.36%.", "The integral of the spin density's size, which is 0.27 μB per atom, changes by −11.70% when squeezed and by +10.74% when stretched, so d ln m/d ln V is 22.44. The net moment changes by −0.0308 and +0.0410 μB per formula unit.", "The usual steps of 2%, with a looser tolerance on the forces, were set aside, since a cell's spin density had fallen by over half, or doubled. That may be the crystal's own response, in which case these results hold only for small changes of volume, or it may be numerical, as where a run ends in a higher electronic state.", "Its elastic constants didn't settle whether the structure is mechanically stable, and these results are for it with its symmetry kept.", "The three cells that give the values were all relaxed in the DFT code. The run times, inputs and messages also cover those of the larger steps.", "The remaining notes are on the crystal's structure and ground state.", "The magnetic order is undecided, since the lowest states are too close to rank with confidence. DFT often gives a metal weak moments that the real one lacks, so this one's may not be real."]}, "run_times": {"this_property": ["r²SCAN relaxation in a fixed cell, 12 runs (16 atoms, 420 k-points, spin-polarised): from 34 s (2 steps) to 2.8 min (3 steps) on 16 vCPUs, summing to 13 min.", "r²SCAN relaxation in a fixed cell, 3 runs (16 atoms, 420 k-points, spin-polarised, 3 steps): 4.0 to 8.4 min each on 4 vCPUs (Intel Xeon), summing to 18 min.", "Together these used 4.6 vCPU-hours."]}}